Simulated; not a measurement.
{"formula": "Fe3GeTe2", "space_group": "P6_3/mmc", "property": "optical response and colour of a metal", "method": {"name": "r²SCAN+rVV10", "program": "dft", "known_error": "In our tests on 21 metals, its reflectance near 633 nm missed the measured one by 4 percentage points in the median, but by 19 to 28 in copper, TiN and AuAl₂, and in an earlier test by 38 in VN."}, "notes": ["The spectrum is that of independent particles, without local fields or spin–orbit coupling. The free electrons' damping isn't calculated, but taken as 0.1 eV. The transitions between bands are smeared by 0.1 eV, and their lifetimes, which would smooth peaks and dips, are left out.", "A reflectance is a flat surface's at normal incidence, and the colour is that of its mirror reflection in daylight. They and ε are means over polarisations. The film is free-standing and has that mean ε, and the sunlight is AM1.5G. The sphere is far smaller than the wavelength, and a value for a range is a mean over photon energy. The dip is the lowest clear local minimum from 390 to 750 nm, and its place is only rough.", "These are the figures of the magnetic order that is given, and can change much with that order. The plasma energy and colour can be far off if the moments are false. Local fields would change ε most for light polarised perpendicular to its layers.", "The lowest plasmon is taken as the first energy at which ε₁ rises through zero with an ε₂ under 2, or under 5 if that zero is sharp. The strongest peak of energy loss can lie far higher. Over 8 eV ε₁ often grazes zero, so the plasmon can be many eV wide, and another zero could have counted. Its energy hasn't been tested against measurement.", "The remaining notes are on the crystal's structure and ground state.", "r²SCAN+rVV10 can give a metal moments that are too large, or that the real one lacks, and can choose the wrong order."], "structure": {"cell": {"a": 4.033, "c": 16.561}, "sites": [["Fe", "2c", "1/3", "2/3", 0.25], ["Fe", "4e", 0, 0, 0.1768], ["Ge", "2d", "1/3", "2/3", 0.75], ["Te", "4f", "1/3", "2/3", 0.0925]], "relaxed_in": "r²SCAN+rVV10", "starting_structure": "a calculated one from the Materials Cloud three-dimensional crystals database, as copied in the data set Massive Atomic Diversity"}, "values": {"unscreened_plasma_energy_of_free_electrons_eV": 3.24, "least_unscreened_plasma_energy_over_polarisations_eV": 2.06, "polarisation_of_plasmon_and_onset": "across c", "lowest_plasmon_eV": 18.46, "interband_onset_eV": null, "reflectance_percent": {"450 nm": 40, "550 nm": 52, "633 nm": 49, "650 nm": 50}, "permittivity_at_633_nm": {"ε1": 3.4, "ε2": 18}, "dip_in_reflectance": {"wavelength_nm": 610, "reflectance_percent": 48}, "interband_ε2": {"0.5 eV": 17, "0.75 eV": 23, "1 eV": 22, "1.25 eV": 15, "1.5 eV": 22, "2 eV": 17, "3 eV": 9.0, "5 eV": 7.4}, "colour_CIELAB": {"L*": 76, "a*": -7, "b*": 9, "C*": 12}, "sunlight_absorbed_by_an_opaque_piece_percent": 51, "daylight_through_a_10_nm_film_percent": 26, "width_of_hyperbolic_range_eV": 0.0, "absorption_of_a_small_sphere_in_water_um2_per_um3": {"400 to 700 nm": 18, "700 to 1350 nm": 5.3}, "mean_interband_ε2_from_800_to_2500_nm": 20}, "ground_state": {"method": "r²SCAN+rVV10", "program": "dft", "energy_above_hull_meV_per_atom": 18, "magnetic_order": "ferromagnetic"}, "notes_on_the_results": {"notes": ["The free electrons' plasma energy is 3.24 eV (3.7 across c and 2.1 along c). The plasmon is given for light polarised across c, where the crystal conducts best. That polarisation's ε₁ first rises through zero at 0.70 eV, but with an ε₂ of 24 that is too damped to count as a plasmon. The lowest zero that is sharp, or has little loss, is the plasmon at 18.46 eV.", "Up to 8 eV, the mean ε₂ of the transitions between bands has local peaks of 25 at 0.8 eV and 23 at 1.6 eV. For light polarised across c, the ε₂ of the transitions between bands is already over 1 at 0.3 eV, the lowest energy that is looked at, so no onset is given. A clear window, in which it stays under 1 just above the plasmon, is looked for only where the plasmon lies under 5 eV.", "The absorption of a small sphere of it in water has no strong, clear peak between 0.5 and 5 eV, but rises to 51 μm² per μm³ by 5 eV. The sphere's plasmon needs ε₁ near −3.5 and a small ε₂.", "From 0.34 eV to 0.69 eV, ε₁ is negative for one polarisation and positive for another, and that is the widest of several such stretches. But to count as hyperbolic it has to be larger in size than ε₂ in both, and no such range is 0.05 eV wide. Within that stretch it comes nearest at 0.56 eV, where ε is −14 + 23i across c and 14 + 23i along c."]}, "run_times": {"this_property": ["r²SCAN+rVV10 single point with independent-particle optics (12 atoms, 432 k-points, 98 empty bands, spin-polarised): 17 min on 16 vCPUs (AMD EPYC)."]}}